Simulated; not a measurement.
{"step": "SiHCl3* → SiHCl2* + Cl*", "covered_by": "PF3*, 3 in the cell, or 2.6 a nm²", "face": "NiSi(111)", "about": "Part of a network of reactions for the thermal atomic layer deposition of NiSi on itself. The slab was cut from the crystal at rev-vdW-DF2's lattice (a = 5.156, b = 3.364, c = 5.600 Å), and is 8.2 Å thick, with its lowest 57% of atoms held and Ni and Si outermost. In rev-vdW-DF2 it had the lowest surface energy, by only 1 to 3%, of 39 endings of 9 low-index faces that aren't polar, each in its smallest cell, at chemical potentials midway between those of the film's equilibria with its two neighbouring solids. In rev-vdW-DF2's tests of this slab with Cl, CO and an adatom, a finer k-mesh than the energies' moved an energy of adsorption by up to 0.01 eV (0.8%), a wider cell (where the site was the same) by 0.009 eV (0.7%), and more held layers by 0.03 eV (2.3%), where the percentages are of those energies' mean size.", "method": "Plane-wave PAW DFT in our DFT code. rev-vdW-DF2 made the structures and vibrations, from starts that learned potentials proposed, and r²SCAN+rVV10, optB88-vdW and RPBE are single points on those structures. optB88-vdW is close kin to rev-vdW-DF2, so their agreement shows little. RPBE has no dispersion, so it binds large fragments too weakly, to the slab and to each other. A star marks what is adsorbed. Energies are electronic, with no zero-point energy unless they say so. PET-MAD ran with D3 dispersion. The slab is Ni42Si48, with its lowest 51 atoms held, in a cell of 1.16 nm² by 27.5 Å, with a dipole correction. Its k-mesh is 2×2 shifted for structures and 3×3 shifted for energies, which are extrapolated from a Gaussian smearing of 0.2 eV. Each energy had a search for lower electronic states. rev-vdW-DF2's also tested for a magnet, and the other methods have spin only where it found one. In a bond or a structure the slab's atoms are marked (s) and the layer's (l), and z is from the slab's highest atom under the layer alone. Atoms count as bonded within 1.22 times the sum of their covalent radii plus 0.1 Å, and hollows of different stacking aren't told apart. Wavenumbers are with the slab held still, so by the reduced mass the stretch of a bond to one of its atoms is too low, by up to about half where that atom is much the lighter. The layer is held still too, so the stretch of a heavy atom's bond to one of its light atoms can be several times too low. The layer's copies are spectators, and whatever the equation names is added to them. Every structure has that same count, which stay whole on the slab but are arranged anew, and its energy is taken against the layer alone, as its own search arranged it, which needn't be the lowest way. What is added can squeeze the spectators into the rest of a small cell, which can cost more than on a wide face at this coverage. Only a metal atom that is added, bare or in a complex, may bond to spectators, and not if one of its ligands is their like. Any other bond to one counts as another species, and so as another step. Whether such a layer would form, or last at a process's temperature, isn't tested here. Each reactant and product is at its lowest found, in a cell of its own with the whole layer. But SiHCl3* was sought by landing the free molecule, so a lower form may lie behind a barrier. A path may pass through such a form, and the values still count from the given one.", "the_layer_alone_in_rev-vdW-DF2": {"copies_by_their_bonds": {"P to 1 Ni": 3}}, "search": "The learned potential PET-MAD began 18 scans and 40 guesses with the bonds half made, tried tops in 80 further arrangements of the spectators, and refined the lowest. A further search put DFT's top on the clean face among the spectators. DFT tried only the lowest few paths, and a lower one may exist. Moves between sites, of the spectators too, are taken to be faster than the step.", "known_errors": ["Against 15 barriers of small molecules on Ru, Rh, Ir and NiAl, derived from measurements (three are those of functionals that match molecular beams, one of them RPBE), the mean absolute error was 0.41 eV (46% of the mean size) in rev-vdW-DF2, 0.50 (55%) in r²SCAN+rVV10, 0.35 (39%) in optB88-vdW and 0.16 (18%) in RPBE. On average rev-vdW-DF2 put the 7 from the gas 0.56 eV (77%) too low, the 5 splittings on the surface 0.29 eV (31%) too low and the 3 recombinations 0.28 eV (22%) too high. In rev-vdW-DF2, 29 differences between them of over 0.2 eV (0.87 on average) were 58% off, and 86% had the right sign. So rev-vdW-DF2 missed our pass mark (0.2 eV and 25%, with differences under 50% off and 85% right in sign). RPBE met it. Trends between faces are barely tested. No measured case had a halogen, a precursor or a large ligand, or was on Mo or a silicide.", "That check is of clean faces. Among spectators only two values were checked, water's binding among O on Ru and CO's barrier to burning among O on Rh (with 0.44 of a layer, against the measured 0.5), and the mean absolute error was 0.18 eV (20% of the mean size) in rev-vdW-DF2, 0.33 (37%) in r²SCAN+rVV10, 0.18 (21%) in optB88-vdW and 0.27 (30%) in RPBE. These are too few for a pass.", "A lower arrangement may exist. A fragment that is no step's reactant has seldom had such a start.", "Of 161 random states and tops on covered faces, a search twice as long from another seed found one lower by over 0.1 eV for 29 (18%), by 1.12 eV at most, and only a higher one for 25. It found one for 1 of the 2 that had none.", "In 14 random cases with no spin in the narrower cells, VASP's r²SCAN+rVV10 gave the saddles' heights over their two ends within 0.008 eV of this program's on average (1.0% of their mean size), and 0.04 eV at worst."], "outcome": "The top is a saddle that was converged on DFT's forces, with a negative curvature along its mode. DFT relaxations from its two sides gave the structures before and after it. Those could stop at 0.05 eV/Å, so either may be a shelf and no true minimum. The saddle's mode hardly changes the reacting Cl–Si distance, so it's mainly another motion, such as a turn, a slide or an approach to the slab.", "top_above_the_reactants_eV": {"covered": {"rev-vdW-DF2": 0.66, "r²SCAN+rVV10": 0.63, "optB88-vdW": 0.74, "RPBE": 1.34, "range": "0.71 eV, 84% of their mean size (0.11 eV without RPBE)"}}, "top_above_the_free_molecule_eV": {"covered": {"rev-vdW-DF2": 0.3, "r²SCAN+rVV10": 0.23, "optB88-vdW": 0.23, "RPBE": 1.62, "range": "1.39 eV, 234% of their mean size (0.07 eV without RPBE)", "signs": "agree"}}, "top_above_the_products_eV": {"covered": {"rev-vdW-DF2": 2.03, "r²SCAN+rVV10": 2.24, "optB88-vdW": 2.1, "RPBE": 1.92, "range": "0.32 eV, 15% of their mean size (0.21 eV without RPBE)"}}, "reaction_energy_eV": {"covered": {"rev-vdW-DF2": -1.36, "r²SCAN+rVV10": -1.61, "optB88-vdW": -1.36, "RPBE": -0.58, "range": "1.03 eV, 84% of their mean size (0.25 eV without RPBE)", "signs": "agree"}, "clean": {"rev-vdW-DF2": -1.39, "r²SCAN+rVV10": -1.56, "optB88-vdW": -1.38, "RPBE": -1.21}}, "rates": {"about": "By transition-state theory, at kT/h over the highest in free energy of the top and the two sides, with no tunnelling, diffusion or count of equivalent paths. Where two fragments meet, a constant is per site, and is to be multiplied by both coverages. The adsorbate's atoms vibrate harmonically on a rigid slab, with imaginary modes and those under 50 cm⁻¹ raised to that, which understates the entropy of what is loosely bound. They leave out the layer's own vibrations and the entropy of its arrangements.", "°C": [200, 300, 400], "forward": {"rev-vdW-DF2_zero_point_change_to_the_top_eV": -0.04, "rev-vdW-DF2_prefactor_over_the_top_at_300_°C_per_s": "4.5e+11", "log10_rate_constant_per_s": {"rev-vdW-DF2": [5.0, 6.2, 7.0], "r²SCAN+rVV10": [5.4, 6.5, 7.3], "optB88-vdW": [4.2, 5.5, 6.5], "RPBE": [-2.2, 0.2, 1.9], "range": [7.6, 6.3, 5.4], "range_without_RPBE": [1.2, 1.0, 0.8]}}, "backward": {"rev-vdW-DF2_zero_point_change_to_the_top_eV": -0.04, "rev-vdW-DF2_prefactor_over_the_top_at_300_°C_per_s": "5.3e+12", "log10_rate_constant_per_s": {"rev-vdW-DF2": [-8.5, -4.8, -2.2], "r²SCAN+rVV10": [-10.8, -6.7, -3.8], "optB88-vdW": [-9.3, -5.4, -2.7], "RPBE": [-7.4, -3.8, -1.4], "range": [3.4, 2.9, 2.4], "range_without_RPBE": [2.3, 1.9, 1.6]}}, "from_the_gas": {"about": "Of an ideal gas that is trapped at every collision, and then either leaves or takes this step, on 15 sites a nm². It assumes a free way to where the path begins, which may be a ready hole in the layer, so the real chance may be orders of magnitude lower.", "collisions_per_site_and_s_at_10_Pa": [6900.0, 6300.0, 5800.0], "log10_chance_per_collision_if_the_way_in_is_free": {"rev-vdW-DF2": [-7.7, -7.0, -6.5], "r²SCAN+rVV10": [-7.0, -6.4, -6.0], "optB88-vdW": [-7.0, -6.4, -6.0], "RPBE": [-21.7, -18.6, -16.4], "range": [14.7, 12.2, 10.4], "range_without_RPBE": [0.7, 0.6, 0.5]}}}, "in_rev-vdW-DF2": {"apart": {"SiHCl3*": "no bond to the slab", "Cl*": "Cl to 1 Si", "SiHCl2*": "Si to 1 Si"}, "along_the_path": {"before": {"eV_against_the_top_on_the_structures_mesh": -0.49, "parting_Cl1–Si2_Å": 2.06, "bonded": "it lies clear of the slab"}, "top": {"eV_against_the_top_on_the_structures_mesh": 0.0, "parting_Cl1–Si2_Å": 2.1, "bonded": "Si to 1 Ni; H to 1 Ni"}, "after": {"eV_against_the_top_on_the_structures_mesh": -1.0, "parting_Cl1–Si2_Å": 3.78, "bonded": "Cl to 1 Si; Si to 1 Ni and 1 Si; H to 1 Ni"}}, "at_the_top": {"bonds_to_the_slab_Å": {"Si2–Ni(s)": [2.58], "H3–Ni(s)": [1.6]}, "own_bonds_Å": {"Cl1–Si2": 2.1, "Si2–H3": 1.62, "Si2–Cl4": 2.06, "Si2–Cl5": 2.06}, "bader_charge_e": -0.11, "bader_charges_e": {"Cl1": -0.72, "Si2": 2.53, "H3": -0.51, "Cl4": -0.71, "Cl5": -0.7}, "work_function_eV": {"the_layer_alone": 5.04, "with_it": 5.21}, "wavenumbers_cm-1": "87i 39 49 67 102 120 162 186 218 362 419 501 540 1276 1490", "to_the_nearest_spectators_Å": ["Cl5–F(l) 3.05", "Cl1–F(l) 3.26", "Cl4–F(l) 3.42"], "structure_Å": "Cl1 0.00 0.00 2.33; Si2 -2.05 -0.42 2.41; H3 -3.31 0.19 1.59; Cl4 -2.33 -2.42 2.83; Cl5 -2.55 0.53 4.18; Ni(s) -2.94 0.08 0.04; F(l) -3.87 2.90 2.78; F(l) 1.02 -3.03 2.96; F(l) -4.65 -4.93 3.03"}}, "notes": ["The two faces' tops are bound in unlike ways, so their difference includes a change of path.", "In RPBE the reactant lies above the free molecule at this structure, so barriers and rates from that state mean little there."], "run_times": ["a search for a fragment's layers with the learned potential PET-MAD (126 atoms): 3,081 s on 16 vCPUs (AMD EPYC).", "anneals by molecular dynamics, and relaxations with a learned potential, and not DFT (102 atoms): 28 s on one shared H100.", "relaxations with a learned potential, and not DFT (102 atoms): 2 s on one shared H100.", "rev-vdW-DF2 relaxation of a slab in our DFT code, 5 runs (102 atoms): 90 to 281 s each on 16 vCPUs (AMD EPYC, Intel Xeon).", "rev-vdW-DF2 single point on a slab in our DFT code, with a search for lower electronic states, 4 runs (102 to 107 atoms): 22 to 635 s each on 16 vCPUs (AMD EPYC, Intel Xeon).", "a search for a fragment's poses with the learned potential PET-MAD (95 atoms): 574 s on 16 vCPUs (AMD EPYC).", "a search for a step's saddles with the learned potential PET-MAD, 3 runs (95 to 107 atoms): 1,301 to 2,970 s each on 16 vCPUs (AMD EPYC, Intel Xeon).", "a search for a fragment's poses among spectators with the learned potential PET-MAD (107 atoms): 465 s on 16 vCPUs (AMD EPYC).", "rev-vdW-DF2 search for a saddle and its ends in our DFT code, with the learned potential PET-MAD choosing the steps, 3 runs (107 atoms): 509 to 1,581 s each on 16 vCPUs (AMD EPYC, Intel Xeon).", "r²SCAN+rVV10 single point on a slab in our DFT code, with a search for lower electronic states, 2 runs (102 to 107 atoms): 386 to 429 s each on 16 vCPUs (Intel Xeon).", "optB88-vdW single point on a slab in our DFT code, with a search for lower electronic states, 2 runs (102 to 107 atoms): 72 to 190 s each on 16 vCPUs (AMD EPYC, Intel Xeon).", "RPBE single point on a slab in our DFT code, with a search for lower electronic states, 2 runs (102 to 107 atoms): 43 to 80 s each on 16 vCPUs (AMD EPYC, Intel Xeon).", "rev-vdW-DF2 force constants of an adsorbate by finite differences in our DFT code (107 atoms): 1,119 s on 16 vCPUs (Intel Xeon)."]}